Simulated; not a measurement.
{"formula": "TaCo2B2", "space_group": "I4/mmm", "property": "optical response and colour of a metal", "method": {"name": "r²SCAN", "program": "dft", "known_error": "In our tests on 21 metals, its reflectance near 633 nm missed the measured one by 4 percentage points in the median, but by 19 to 28 in copper, TiN and AuAl₂, and in an earlier test by 38 in VN."}, "notes": ["The spectrum is that of independent particles, without local fields or spin–orbit coupling. The free electrons' damping isn't calculated, but taken as 0.1 eV. The transitions between bands are smeared by 0.1 eV, and their lifetimes, which would smooth peaks and dips, are left out.", "A reflectance is a flat surface's at normal incidence, and the colour is that of its mirror reflection in daylight. They and ε are means over polarisations. The film is free-standing and has that mean ε, and the sunlight is AM1.5G. The sphere is far smaller than the wavelength, and a value for a range is a mean over photon energy.", "The lowest plasmon is taken as the first energy at which ε₁ rises through zero with an ε₂ under 2, or under 5 if that zero is sharp. The strongest peak of energy loss can lie far higher. Over 8 eV ε₁ often grazes zero, so the plasmon can be many eV wide, and another zero could have counted. Its energy hasn't been tested against measurement.", "The remaining notes are on the crystal's structure and ground state.", "r²SCAN puts the magnetic metals Cr, Fe and Co too low in energy beside many of their compounds, so one that has been made can seem unstable, most of all where that element is among its competing phases."], "structure": {"cell": {"a": 3.354, "c": 8.42}, "sites": [["Ta", "2a", 0, 0, 0], ["Co", "4d", 0, 0.5, 0.25], ["B", "4e", 0, 0, 0.3911]], "relaxed_in": "r²SCAN", "starting_structure": "a calculated one, made by putting other elements into a structure from the Materials Project or the Crystallography Open Database and relaxing it with the learned potential PET-OMat"}, "values": {"unscreened_plasma_energy_of_free_electrons_eV": 5.52, "least_unscreened_plasma_energy_over_polarisations_eV": 4.48, "polarisation_of_plasmon_and_onset": "along c", "lowest_plasmon_eV": 21.77, "interband_onset_eV": null, "reflectance_percent": {"450 nm": 49, "550 nm": 54, "633 nm": 58, "650 nm": 58}, "permittivity_at_633_nm": {"ε1": -1.7, "ε2": 23}, "interband_ε2": {"0.5 eV": 61, "0.75 eV": 32, "1 eV": 24, "1.25 eV": 27, "1.5 eV": 24, "2 eV": 22, "3 eV": 13, "5 eV": 9.3}, "plasmonic_quality_−ε1/ε2_at_633_nm": 0.08, "colour_CIELAB": {"L*": 79, "a*": 1, "b*": 5, "C*": 6}, "sunlight_absorbed_by_an_opaque_piece_percent": 40, "daylight_through_a_10_nm_film_percent": 23, "width_of_hyperbolic_range_eV": 0.0, "absorption_of_a_small_sphere_in_water_um2_per_um3": {"400 to 700 nm": 16, "700 to 1350 nm": 4.4}, "mean_interband_ε2_from_800_to_2500_nm": 31}, "ground_state": {"method": "r²SCAN", "program": "dft", "energy_above_hull_meV_per_atom": 4, "magnetic_order": "none"}, "notes_on_the_results": {"notes": ["The free electrons' plasma energy is 5.52 eV (4.5 across c and 7.2 along c). The plasmon is given for light polarised along c, where the crystal conducts best. That polarisation's ε₁ first rises through zero at 2.74 eV, but with an ε₂ of 13 that is too damped to count as a plasmon. The lowest zero that is sharp, or has little loss, is the plasmon at 21.77 eV.", "Up to 8 eV, the mean ε₂ of the transitions between bands has a local peak of 9.6 at 7.6 eV. For light polarised along c, the ε₂ of the transitions between bands is already over 1 at 0.3 eV, the lowest energy that is looked at, so no onset is given. A clear window, in which it stays under 1 just above the plasmon, is looked for only where the plasmon lies under 5 eV.", "At 633 nm, by axis, ε is 0.60 + 27i across c and −6.4 + 15i along c.", "The absorption of a small sphere of it in water has no strong, clear peak between 0.5 and 5 eV, but rises to 44 μm² per μm³ by 5 eV. The sphere's plasmon needs ε₁ near −3.5 and a small ε₂.", "From 0.89 eV to 1.98 eV, ε₁ is negative for one polarisation and positive for another, and that is the widest of several such stretches. But to count as hyperbolic it has to be larger in size than ε₂ in both, and no such range is 0.05 eV wide. Within that stretch it comes nearest at 1.15 eV, where ε is 11 + 30i across c and −39 + 23i along c."]}, "run_times": {"this_property": ["r²SCAN single point with independent-particle optics (5 atoms, 1,600 k-points, 33 empty bands, k·p interpolation between the k-points): 2.8 min on 4 vCPUs (AMD EPYC)."]}}